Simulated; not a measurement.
{"formula": "Y4Zr3O12", "space_group": "P1", "property": "orbital make-up of the electronic states", "method": {"name": "r²SCAN, with Löwdin's projections of the states", "program": "our DFT code", "known_error": "In our tests on 61 crystals, our DFT code and VASP agreed within 0.05 eV on a centre and 1 point on a share nine times in ten, but another choice of orbitals often changes a share by 10 to 60% of itself, and typically moves a centre by 0.1 eV, or by 0.3 for an early metal's d and 0.7 for a metal's p."}, "notes": ["Our DFT code projects the states on free atoms' orbitals, made orthogonal by Löwdin's method, and our own script averages over energy, so counts and shares are approximate.", "A shell's centre is the mean energy of the middle 80% of its filled states, over all its element's atoms, and its marks are the means around their 10% and 90% points. Its count includes its share of the bonds, so a formally empty shell has one too.", "What a shell has below the lowest energy that is counted, as in the 2s bands of N, O and F, is left out, so its count can be short.", "Energies are from the valence-band top, and states are counted down to −12 eV. A shell may have gaps between its marks, so its centre is a mean and needn't be a level. Weight in a distant band can pull a mark far out, and the centre too.", "The shares of the highest filled and the lowest empty state are means over any states that are degenerate with them. Those within 0.3 eV can differ, since a flatter band nearby can outweigh that state.", "The rest of the states lies in shells that aren't named, such as most elements' outer s, or in no orbital, as between the atoms. Most metals' empty p shells aren't projected on, so their neighbours' counts and shares take in part of that weight.", "The d shell of Y is wide enough to take in part of the neighbours' states, so its weight in the filled states can be too high.", "The remaining notes are on the crystal's structure and ground state.", "The gap in r²SCAN is typically 20 to 30% too narrow, by our tests."], "caution": "The crystal's structure or ground state is in some doubt; see the notes after the results.", "values": {"filled_shells": {"Y 4d": {"electrons_per_atom": 1.2, "centre_eV": -2.26, "lower_mark_eV": -3.4, "upper_mark_eV": -0.8}, "Zr 4d": {"electrons_per_atom": 1.7, "centre_eV": -2.75, "lower_mark_eV": -3.6, "upper_mark_eV": -1.2}, "O 2p": {"electrons_per_atom": 4.9, "centre_eV": -1.69, "lower_mark_eV": -3.3, "upper_mark_eV": -0.3}}, "shares_within_0.3_eV_of_the_valence_band_top_percent": {"O 2p": 94, "Y 4d": 2, "Zr 4d": 1, "the rest": 3}, "shares_within_0.3_eV_of_the_conduction_band_bottom_percent": {"Zr 4d": 64, "Y 4d": 18, "O 2p": 11, "the rest": 6}, "shares_of_the_highest_filled_state_percent": {"O 2p": 96, "Y 4d": 1, "the rest": 2}, "shares_of_the_lowest_empty_state_percent": {"Zr 4d": 57, "Y 4d": 28, "O 2p": 11, "the rest": 5}}, "structure": {"cell": {"a": 6.373, "b": 6.394, "c": 6.392, "alpha": 98.85, "beta": 99.26, "gamma": 99.69}, "sites": [["Y", "1a", 0, 0, 0], ["Y", "1a", 0.0912, 0.2527, 0.5551], ["Y", "1a", 0.3928, 0.7812, 0.7246], ["Y", "1a", 0.5581, 0.0796, 0.2558], ["Zr", "1a", 0.3122, 0.5295, 0.1651], ["Zr", "1a", 0.7021, 0.3934, 0.8627], ["Zr", "1a", 0.8401, 0.7004, 0.4696], ["O", "1a", 0.0188, 0.3544, 0.954], ["O", "1a", 0.106, 0.9509, 0.679], ["O", "1a", 0.1141, 0.5733, 0.4223], ["O", "1a", 0.2724, 0.2283, 0.2738], ["O", "1a", 0.2769, 0.8077, 0.0493], ["O", "1a", 0.3815, 0.4461, 0.8044], ["O", "1a", 0.5209, 0.783, 0.4239], ["O", "1a", 0.6262, 0.0795, 0.9188], ["O", "1a", 0.6447, 0.4837, 0.1815], ["O", "1a", 0.7534, 0.3165, 0.5493], ["O", "1a", 0.7715, 0.7043, 0.7838], ["O", "1a", 0.8764, 0.9546, 0.2981]], "relaxed_in": "r²SCAN", "starting_structure": "a calculated one from the Materials Project"}, "ground_state": {"method": "r²SCAN", "program": "our DFT code", "energy_above_hull_meV_per_atom": 7, "magnetic_order": "none"}, "notes_on_the_results": {"notes": ["The remaining notes are on the crystal's structure and ground state.", "The crystal lies 7 meV per atom above another structure of this formula, one from the Materials Project in space group P-1."]}, "run_times": {"this_property": ["Our DFT code, r²SCAN single point with density of states (19 atoms, 4×4×4 k-mesh, 9×9×9 k-mesh for the density of states): 88 s on 16 vCPUs (AMD EPYC)."]}}